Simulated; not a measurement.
{"formula": "Na3PuBr7", "space_group": "Cm", "property": "magnetic ground state among collinear orders", "method": {"name": "r²SCAN+U (U = 1 eV on Pu)", "program": "dft", "known_error": "Our tests don't give its error for the magnetic order of a compound of Np or Pu, and it can choose the wrong order, or give one to a crystal that really has none."}, "notes": ["The moments are spins alone, and a site's is that within a sphere whose radius is about 0.4 of its atom's shortest bond.", "A label such as Br2 counts that element's sites, in the structure's order.", "The values with spin–orbit coupling rest on a further run, with no atom moved and the spins started along c. All the others leave it out. A small change in an actinide's spin doesn't show that the coupling matters little.", "The moments on plutonium are the spins alone, without the orbital moment, which opposes the spin and is usually as large or larger. The real moments on plutonium, and their order, may be quite different, or they may vanish."], "caution": "Some of these results are doubtful; see the notes after them.", "values": {"magnetic_order": "antiferromagnetic", "kind_of_order_is_decided_in_this_method": false, "net_moment_μB_per_formula_unit": 0.0, "site_moments_μB": {"Pu": [4.03, -4.03], "Br2": [0.03, -0.03], "Br4": [0.05, -0.05], "Br5": [0.04, -0.04]}, "with_spin_orbit": {"sizes_of_spin_moments_μB": {"Pu": 3.82}}, "without_it_on_the_same_k_points": {"sizes_of_spin_moments_μB": {"Pu": 4.03}}, "list_of_orders": [{"order": "the ground state's order (spins opposed in all of the Pu–Pu pairs at 7.37 Å and all at 7.54 Å)", "energy_meV_per_magnetic_atom": -0.6}, {"order": "spins opposed in none of the Pu–Pu pairs at 7.37 Å and all at 7.54 Å", "energy_meV_per_magnetic_atom": -0.5}, {"order": "spins opposed in none of the Pu–Pu pairs at 7.37 Å and half at 7.54 Å", "energy_meV_per_magnetic_atom": -0.2}, {"order": "spins opposed in all of the Pu–Pu pairs at 7.37 Å and half at 7.54 Å", "energy_meV_per_magnetic_atom": -0.1}, {"order": "parallel spins", "energy_meV_per_magnetic_atom": 0}]}, "structure": {"cell": {"a": 11.351, "b": 9.918, "c": 7.368, "beta": 108.36}, "sites": [["Na", "2a", 0, 0, 0], ["Na", "4b", 0.0851, 0.2767, 0.653], ["Pu", "2a", 0.5903, 0, 0.1678], ["Br", "2a", 0.0915, 0, 0.6939], ["Br", "2a", 0.4469, 0, 0.4098], ["Br", "2a", 0.7268, 0, 0.9054], ["Br", "4b", 0.2364, 0.3055, 0.3924], ["Br", "4b", 0.4439, 0.197, 0.9341]], "relaxed_in": "r²SCAN+U (U = 1 eV on Pu)", "starting_structure": "a calculated one from the Alexandria database"}, "ground_state": {"method": "r²SCAN+U", "program": "dft", "energy_above_hull_meV_per_atom": 65}, "notes_on_the_results": {"notes": ["By their coarse meshes of k-points, the list's energies can be several meV off.", "The magnetic order is undecided, since the lowest states are too close to rank with confidence. One of them has a net moment of 4.0 μB per formula unit, and the values are for another. Spins are opposed in all of the Pu–Pu pairs at 7.37 Å and in all at 7.54 Å. With its spins parallel, the net moment is 4.00 μB per formula unit, which counts the spin outside the spheres too. The spins lie 7.4 Å or more apart and hardly couple, so they would be paramagnetic at all but the lowest temperatures.", "This is the lowest state found from ten collinear starts. The list's distances and energies, per Pu, are from rougher runs with fewer k-points, on the structure relaxed from parallel spins. With the full k-points, and relaxed only where that promised a gain, this state lies 0.6 meV per Pu below parallel spins. Relaxing this order promised next to no gain, so its structure is the one to which the parallel start relaxed. In the rougher runs, an opposed order at +0.4 meV per Pu has a gap in r²SCAN+U that is 0.07 eV wider than parallel spins'. The list leaves out further states, from +0.4 up.", "The electrons with a U may settle in several states, and this is the lowest that a search found in this cell."]}}